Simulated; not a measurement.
{"formula": "LaScO2Se", "space_group": "Cmcm", "property": "refractive index and optical absorption", "method": {"name": "r²SCAN by independent particles, moved to HSE06's gap, without excitons, local fields, phonons or spin–orbit coupling", "program": "dft", "known_error": "In our tests on 54 crystals with direct gaps over 1.2 eV, it missed the refractive index measured below the gap by 3% on average, while Abbe numbers were about a quarter too high, and absorption near the edge was often only half the measured."}, "notes": ["r²SCAN misplaces the f levels of La, so the transitions from or to them are unreliable.", "The onsets share the error of HSE06's gap. In our tests on 150 semiconductors to which it gave 1 to 4 eV, HSE06 missed the measured gap by 0.3 eV on average, and was up to about 1 eV too narrow in ionic ones.", "The remaining notes are on the crystal's structure and ground state.", "The gap in r²SCAN is typically 20 to 30% too narrow, by our tests."], "caution": "Some of these results are doubtful; see the notes after them.", "values": {"refractive_index_at_long_wavelengths": 2.41, "electronic_permittivity": 5.81, "refractive_index_at_589_nm": 2.56, "refractive_index_at_589_nm_by_polarisation": {"along a": 2.64, "along b": 2.36, "along c": 2.65}, "birefringence_at_long_wavelengths": 0.22, "birefringence_at_589_nm": 0.286, "abbe_number": 12, "onset_of_direct_absorption_at_1_per_μm_eV": 3.19, "onset_above_band_gap_eV": 0.12, "onset_of_direct_absorption_at_10_per_μm_eV": 3.37, "direct_absorption_at_589_nm_per_μm": 0, "efficiency_of_an_ideal_solar_cell_0.5_μm_thick_by_direct_absorption_percent": 2.7}, "structure": {"cell": {"a": 5.478, "b": 12.254, "c": 5.397}, "sites": [["La", "4c", 0, 0.1125, 0.25], ["Sc", "4c", 0, 0.4316, 0.25], ["O", "8e", 0.2643, 0, 0], ["Se", "4c", 0, 0.7502, 0.25]], "relaxed_in": "r²SCAN", "starting_structure": "a calculated one from the Alexandria database"}, "ground_state": {"method": "r²SCAN", "program": "dft", "energy_above_hull_meV_per_atom": 95, "magnetic_order": "none"}, "notes_on_the_results": {"notes": ["Every transition is moved up by 0.49 eV, which makes the least direct gap 3.19 eV, as in HSE06. The band gap in HSE06 is 3.07 eV, and without phonons nothing is absorbed between the two.", "The transition across r²SCAN's least direct gap, at Γ, is allowed: its Kane energy 2|p|²/m is 1.87 eV, as a mean over polarisations (0.00 along a, 0.00 along b and 5.6 along c). Another strong transition lies only 0.05 eV higher, and isn't counted.", "Some polarisation reaches 1 per μm at 3.19 eV, and at 3.47 eV all of them do, a spread of 0.28 eV. By axis, it is first reached at 3.19 eV along a, 3.47 eV along b and 3.19 eV along c.", "Up to 10 eV, the mean ε₂, smoothed by 0.1 eV, has peaks of 8.4 at 4.6 eV, 7.8 at 5.4 eV and 6.1 at 7.4 eV.", "Sunlight (AM1.5G) offers 1.5 mA/cm² above the band gap of 3.07 eV, of which a film 500 nm thick on a mirror, with no reflection at its front, absorbs 1.1 by direct transitions. With only the radiative loss of a perfect absorber with that gap, a film's efficiency would be 2.7%.", "Spin–orbit coupling, which is left out, narrows the least direct gap by 0.10 eV, and may move the onsets by as much."]}, "run_times": {"this_property": ["HSE06 single point with band energies (10 atoms, 75 k-points, bands at 10 k-points): 25 s on 16 vCPUs (AMD EPYC).", "r²SCAN single point with independent-particle optics (10 atoms, 96 k-points, 48-point k-mesh for the optics, 121 bands, k·p interpolation between the k-points): 67 s on 4 vCPUs (Intel Xeon).", "r²SCAN single point with independent-particle optics (10 atoms, 96 k-points, 1 k-point for the optics, 52 empty bands): 26 s on 4 vCPUs (Intel Xeon).", "Together these used 13 vCPU-minutes."]}}